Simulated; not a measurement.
{"formula": "LaCu2Ag2", "space_group": "I4/mmm", "property": "optical response and colour of a metal", "method": {"name": "r²SCAN", "program": "dft", "known_error": "In our tests on 21 metals, its reflectance near 633 nm missed the measured one by 4 percentage points in the median, but by 19 to 28 in copper, TiN and AuAl₂, and in an earlier test by 38 in VN."}, "notes": ["The spectrum is that of independent particles, without local fields or spin–orbit coupling. The free electrons' damping isn't calculated, but taken as 0.1 eV. The transitions between bands are smeared by 0.1 eV, and their lifetimes, which would smooth peaks and dips, are left out.", "A reflectance is a flat surface's at normal incidence, and the colour is that of its mirror reflection in daylight. They and ε are means over polarisations. The film is free-standing and has that mean ε, and the sunlight is AM1.5G. The sphere is far smaller than the wavelength, and a value for a range is a mean over photon energy. The dip is the lowest clear local minimum from 390 to 750 nm, and its place is only rough.", "r²SCAN puts the filled d bands of Cu and Ag too high, so any transitions from them begin too low, in a true metal by some tenths of an eV. r²SCAN misplaces the f levels of La, so the transitions from or to them are unreliable.", "The lowest plasmon is taken as the first energy at which ε₁ rises through zero with an ε₂ under 2, or under 5 if that zero is sharp. The strongest peak of energy loss can lie far higher. Over 8 eV ε₁ often grazes zero, so the plasmon can be many eV wide, and another zero could have counted. Its energy hasn't been tested against measurement."], "structure": {"cell": {"a": 4.095, "c": 11.515}, "sites": [["La", "2a", 0, 0, 0], ["Cu", "4e", 0, 0, 0.3958], ["Ag", "4d", 0, 0.5, 0.25]], "relaxed_in": "r²SCAN", "starting_structure": "a calculated one from the Alexandria database"}, "values": {"unscreened_plasma_energy_of_free_electrons_eV": 4.7, "least_unscreened_plasma_energy_over_polarisations_eV": 4.52, "polarisation_of_plasmon_and_onset": "along c", "lowest_plasmon_eV": 9.38, "interband_onset_eV": null, "reflectance_percent": {"450 nm": 51, "550 nm": 52, "633 nm": 69, "650 nm": 71}, "permittivity_at_633_nm": {"ε1": -9.8, "ε2": 8.9}, "dip_in_reflectance": {"wavelength_nm": 500, "reflectance_percent": 46}, "interband_ε2": {"0.5 eV": 99, "0.75 eV": 90, "1 eV": 41, "1.25 eV": 22, "1.5 eV": 17, "2 eV": 8.4, "3 eV": 9.1, "5 eV": 4.7}, "plasmonic_quality_−ε1/ε2_at_633_nm": 1.1, "colour_CIELAB": {"L*": 79, "a*": 11, "b*": 6, "C*": 12}, "sunlight_absorbed_by_an_opaque_piece_percent": 32, "daylight_through_a_10_nm_film_percent": 43, "width_of_hyperbolic_range_eV": 0.0, "absorption_of_a_small_sphere_in_water_um2_per_um3": {"400 to 700 nm": 26, "700 to 1350 nm": 3.9}, "mean_interband_ε2_from_800_to_2500_nm": 51}, "ground_state": {"method": "r²SCAN", "program": "dft", "energy_above_hull_meV_per_atom": 70, "magnetic_order": "none"}, "notes_on_the_results": {"notes": ["The free electrons' plasma energy is 4.70 eV (4.5 across c and 5.0 along c). The plasmon is given for light polarised along c, where the crystal conducts best. That polarisation's ε₁ first rises through zero at 3.46 eV, but with an ε₂ of 6.7 that is too damped to count as a plasmon. The lowest zero that is sharp, or has little loss, is the plasmon at 9.38 eV.", "Up to 8 eV, the mean ε₂ of the transitions between bands has local peaks of 100 at 0.6 eV and 11 at 2.6 eV. For light polarised along c, the ε₂ of the transitions between bands is already over 1 at 0.3 eV, the lowest energy that is looked at, so no onset is given. A clear window, in which it stays under 1 just above the plasmon, is looked for only where the plasmon lies under 5 eV.", "The absorption of a small sphere of it in water has no strong, clear peak between 0.5 and 5 eV, but rises to 91 μm² per μm³ by 5 eV. The sphere's plasmon needs ε₁ near −3.5 and a small ε₂.", "From 4.54 eV to 5.74 eV, ε₁ is negative for one polarisation and positive for another, and that is the widest of several such stretches. But to count as hyperbolic it has to be larger in size than ε₂ in both, and no such range is 0.05 eV wide. Within that stretch it comes nearest at 5.32 eV, where ε is −2.9 + 4.5i across c and 2.0 + 5.2i along c."]}, "run_times": {"this_property": ["r²SCAN single point with independent-particle optics (5 atoms, 800 k-points, 400-point k-mesh for the optics, 87 bands, k·p interpolation between the k-points): 41 s on 4 vCPUs (AMD EPYC)."]}}